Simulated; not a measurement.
{"formula": "Sn5Te6", "space_group": "R-3m", "property": "Bader charges", "method": {"name": "r²SCAN+rVV10, with Bader's analysis of the density", "program": "our DFT code", "known_error": "In our tests on over 100 crystals, our DFT code's and VASP's mean charges of an element differed by 0.01 e in the median, and by about 0.3 e at most, in perchlorates, where our DFT code's match a calculation with all the electrons."}, "notes": ["Sites are numbered by element in the order of the structure's list, and are given only where an element's atoms differ by 0.05 e or more.", "A Bader charge is not an oxidation state: in a salt it's usually smaller, and in an alloy it also counts how the atoms share the space.", "Our own script averages the atoms' charges, and gives any maximum of the density on a bond between two like atoms of a non-metal or metalloid to those atoms.", "Electrons between the atoms, as in an electride, count as an atom's unless the density has a maximum there.", "The values leave out spin–orbit coupling."], "values": {"mean_charges_e": {"Sn": 0.68, "Te": -0.56}, "charges_of_unlike_sites_e": {"Te1": -0.6, "Te2": -0.48, "Te3": -0.62}, "mean_basin_volumes_Å3": {"Sn": 24.9, "Te": 37.6}}, "structure": {"cell": {"a": 4.34, "c": 64.353}, "sites": [["Sn", "3a", 0, 0, 0], ["Sn", "6c", 0, 0, 0.2744], ["Sn", "6c", 0, 0, 0.4524], ["Te", "6c", 0, 0, 0.0855], ["Te", "6c", 0, 0, 0.1897], ["Te", "6c", 0, 0, 0.3617]], "relaxed_in": "r²SCAN+rVV10", "starting_structure": "a calculated one, made by putting other elements into a structure from the Materials Project or the Crystallography Open Database and relaxing it with the learned potential PET-OMat"}, "ground_state": {"method": "r²SCAN+rVV10", "program": "our DFT code", "energy_above_hull_meV_per_atom": 0, "magnetic_order": "none"}, "run_times": {"this_property": ["Our DFT code, r²SCAN+rVV10 single point with Bader charges (11 atoms, 361 k-points): 10 s on 16 vCPUs (AMD EPYC)."]}}